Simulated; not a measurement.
{"formula": "HoN", "space_group": "Fm-3m", "property": "an insulator's band gap by Slater's half-occupation idea, a semilocal stand-in for GW", "method": {"name": "the DFT-1/2 method, starting from the crystal as relaxed in r²SCAN", "program": "VASP 6.6.1; Quantum ESPRESSO 7.5 for the free atoms' tabulated potentials", "run_in": "PBEsol-1/2", "in_general": "Ferreira, Marques and Teles's method (2008) adds to PBEsol the change in an atom's potential on losing half an electron, cut off to give the widest gap. It is self-consistent, without spin–orbit coupling. Against Tran and Blaha's measured gaps (2017), ours average 0.3 eV too wide for 32 semiconductors (at worst 1.0), and too narrow for five wide-gap oxides (0.5), seven wide-gap halides (1.0), and copper(I) oxide and halides (0.9). Quantum ESPRESSO's atomic code gives that change in the potential, and VASP the levels. Our own scripts trim the change, add it to the PAW data, choose the shells and radii, and find the band edges.", "caveats": ["Its base functional and its rule for d shells were kept here partly because the alternatives overshot measured gaps further, and this crystal may have been among those compared.", "Our PAW files hold the 4f electrons of Ho in the core, as those of a trivalent ion, so its 4f moments and levels are left out unless a method treats that shell by name."]}, "values": {"band_gap_in_PBEsol-1/2_in_eV": 1.98, "excess_of_the_least_direct_gap_over_the_band_gap_in_PBEsol-1/2_in_eV": 0.26}, "structure": {"cell": {"a": 4.85}, "sites": [["Ho", "4a", 0, 0, 0], ["N", "4b", 0.5, 0.5, 0.5]], "relaxed_in": "r²SCAN", "starting_structure": "a measured one from the Crystallography Open Database"}, "notes_on_the_results": {"notes": ["Band gap in PBEsol-1/2, by VASP, on the structure that r²SCAN gave: 1.98 eV, indirect, from Γ to X. The least direct gap is 2.24 eV, at X.", "In plain PBEsol, the valence top's projection on the atoms' orbitals is 88% N p and 12% Ho p. Half an electron was taken from N 2p.", "The radius was scanned on a coarser k-mesh, where plain PBEsol gives no gap. With N 2p's potential cut off at 1.33, 1.55 and 1.82 Å, the gap is 1.60, 1.93 and 1.90 eV, so 1.66 Å was taken, at the peak of a curve through those.", "With the correction, the projection is 88% N p and 12% Ho p at the valence top, and 98% Ho d at the conduction bottom.", "Band gap in r²SCAN itself, by our DFT code in the ground state: 0.41 eV, indirect, from Γ to X."]}, "run_times": {"this_calculation": ["VASP, PBEsol-1/2 ground state and band-edge search, with the coarser runs that choose the correction (2 atoms, 9×9×9 k-mesh): 21 s on 16 vCPUs (Intel Xeon)."]}}